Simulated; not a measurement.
{"formula": "CdInSbTe", "space_group": "R3m", "property": "point defect", "of": {"defect": "Li on Cd's site"}, "method": {"name": "DD-RSH-CAM supercell at one k-point, with the atoms held where r²SCAN+rVV10 left them after a search in PBEsol, and corrected for its size", "program": "VASP 6.6.1, with our DFT code for the band gap and the permittivities, and pydefect 0.10.1 for the correction", "known_error": "Four deep acceptors' levels were 0.4 to 1.2 eV deeper than measured."}, "notes": ["Only the nearest neighbours are listed, so longer bonds may be left out.", "A shallow level's depth isn't the hybrid's own, since the model takes its mass and permittivity from the study in r²SCAN.", "The remaining notes are on the crystal's structure and ground state.", "The ground state's two gaps alone don't show whether spin–orbit coupling has inverted the bands.", "Without spin–orbit coupling, a narrow gap in r²SCAN+rVV10 of a compound of Sb, Te, Hg or Tl can be too wide as well as too narrow.", "With spin–orbit coupling a gap in r²SCAN+rVV10 is usually too narrow, unless the bands are inverted, so it needn't be nearer the real one than the gap without."], "caution": "Some of these results are doubtful; see the notes after them.", "structure": {"cell": {"a": 4.605, "c": 22.666}, "sites": [["Cd", "3a", 0, 0, 0], ["In", "3a", 0, 0, 0.4961], ["Sb", "3a", 0, 0, 0.123], ["Te", "3a", 0, 0, 0.6217]], "relaxed_in": "r²SCAN+rVV10", "starting_structure": "a calculated one, made by putting other elements into a structure from the Materials Project or the Crystallography Open Database and relaxing it with the learned potential PET-OMat"}, "values": {"host_band_gap_eV": 0.98, "stable_charges": [0, -1], "transition_levels": [{"charges": "0/-1", "above_valence_band_eV": 0.03, "below_conduction_band_eV": 0.95, "kind": "shallow acceptor"}]}, "ground_state": {"method": "r²SCAN+rVV10", "program": "our DFT code", "energy_above_hull_meV_per_atom": 17, "magnetic_order": "none"}, "notes_on_the_results": {"notes": ["Charges from +1 to −1 were calculated, in a supercell of 48 atoms whose images lie 12.2 Å apart. There, at one mean-value k-point, away from Γ, VASP relaxed seven defect structures with PBEsol, and then, with r²SCAN+rVV10, the best at each charge that the defect held. A relaxation stops, often at its first step in the second functional, once it is predicted to gain under 4 meV more in the first or 8 meV in the second, and that gain is counted. One that runs out of steps may have up to 50 meV left. The size correction (after Kumagai and Oba) uses a static permittivity of 13.3 to 13.8 by axis. Across a direct gap of only 0.54 eV that permittivity may be too large, and so the correction too small.", "VASP then ran DD-RSH-CAM on two of the defect's structures and on the perfect cell, with the atoms held. Those are the states that were stable in r²SCAN or might become so, and the hybrid hasn't tested any other charge. The valence-band top is the perfect cell's highest level, moved by r²SCAN's step from its k-point to the true top, and the gap of 1.0 eV is DD-RSH-CAM's by our DFT code. These values leave out spin–orbit coupling, which narrows the ground state's gap by 0.23 eV. DD-RSH-CAM's share of exact exchange falls from 100% at short range to 9% at long range, which is the inverse of the crystal's electronic permittivity, and is half way between at 0.4 Å.", "As the Fermi level rises through the gap, the defect's charge goes from 0 to −1. (0/−1) is shallow: no deeper state of its hole was found, and a hydrogen-like model with a calculated band mass of 0.44 free-electron masses binds it by roughly 0.032 eV. No positive state was found to be stable in the gap.", "Counting from the valence-band top, the study from r²SCAN+rVV10's energies, in HSE06's gap of 0.8 eV, has (0/−1) shallow, about 0.032 eV from the valence-band top by a hydrogen-like model.", "At a charge of −1, it has 3 Te at 2.73 Å and 1 Sb at 2.75 Å, where Cd had 1 Sb at 2.79 Å and 3 Te at 2.85 Å.", "In DD-RSH-CAM some of the charge is in a band at a charge of 0, so that state is left out.", "These further numbers aren't settled. A state at a charge of 0 isn't counted, since some of the charge is in a band. If it is counted, then by DD-RSH-CAM's own states, at 0 and −1, (0/−1) lies 0.11 eV above the valence-band top. The energy of so spread a hole depends on the cell. At its one k-point, the perfect crystal's highest filled level lies 0.18 eV below the valence-band top, and the hole gains up to 0.14 eV by exchange with itself."]}, "run_times": {"this_property": ["Our DFT code, r²SCAN DFPT permittivity and Born charges with their ground state (4 atoms, 256 k-points, further k-points of its own for the field's response): 3.6 min on 4 vCPUs (Intel Xeon Platinum 8259CL).", "Our DFT code, RPA@r²SCAN dielectric matrix at one q-point with its ground state (4 atoms, 4 k-points, 1,245 empty bands, 150 eV screening cutoff): 9 s on 16 vCPUs (AMD EPYC).", "Our DFT code, DD-RSH-CAM single point (4 atoms, 108 k-points): 19 s on 16 vCPUs (AMD EPYC).", "Our DFT code, r²SCAN single point, 2 runs (4 atoms): 4 s (64 k-points) and 8 s (256 k-points) on 4 vCPUs (Intel Xeon 6975P-C).", "Our DFT code, r²SCAN single point with band energies, 3 runs (4 atoms, 196 k-points): from 5 s (bands at 3 k-points) to 24 s (bands at 98 k-points) on 4 vCPUs, summing to 34 s.", "Our DFT code, HSE06 single point (4 atoms, 108 k-points): 27 s on 16 vCPUs (AMD EPYC).", "Our DFT code, r²SCAN DFPT Γ-point phonons, permittivity and Born charges with their ground state (4 atoms, 256 k-points, further k-points of its own for the field's response): 2.1 min on 4 vCPUs (Intel Xeon 6975P-C).", "pydefect, finite-size charge corrections, 7 runs: 2 to 3 s each on 4 vCPUs (AMD EPYC), summing to 15 s.", "Its runs, timed or not, include those on the perfect crystal, and the semilocal search for the defect's structures."]}}